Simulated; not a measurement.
{"property": "formation energy and charge levels of a defect in a 2D semiconductor or insulator", "host": "monolayer WS₂ (2H)", "formula": "WS2", "defect": "an adatom of Sr", "symbol": "Sr_ad", "series": ["Adatoms on monolayer WS₂, with what is put in changing", "Monolayers with Sr as an adatom, with the host changing"], "method": "Plane-wave PAW DFT in our DFT code, on a free-standing monolayer that repeats only in its plane, with no symmetry and no vibrations. r²SCAN+rVV10 made 87 rough relaxations in a cell of 48 sites at one k-point, from different sites, remade bonds, random moves and net spins, and from the lowest neutral shapes among 120 relaxations in a learned potential. The search had no starts from the learned potential PET-MAD. In 3,051 other cases its starts gave a neutral form over 0.1 eV (4% of a typical gap) below the other first starts' in 1.0%, and such a form of another defect in 2.4%. That test covered only neutral states. r²SCAN+rVV10 relaxed the lowest few at each charge in the main cell of 108 sites at Γ, and HSE06, which has no dispersion here, relaxed the lowest few of those, and each charge's shape at the next. r²SCAN+rVV10 also tried HSE06's lowest. rev-vdW-DF2 relaxed only r²SCAN+rVV10's lowest, or failing that HSE06's. Each of these three functionals has its own lattice, which is held. Forces were brought under 0.025 eV/Å. The charges from −2 to +2 were tried. The screened hybrid is a single point on HSE06's structure. It is r²SCAN with a share of exact exchange that follows the sheet's calculated screening, from 7% at short range to 100% at long range. Spin–orbit coupling is only in the values that name it, which are single points with any moment along the normal. Each listed charge's lowest state in the main cell was tested by our DFT code's search for lower electronic states. A charged cell is corrected to a lone defect by our own form of the dielectric-slab correction (after Komsa and others, Phys. Rev. X 4, 031044), with r²SCAN+rVV10's static polarisabilities and the far atoms' potentials.", "lab_check_and_known_error": "This kind missed its lab check for levels, sites and ionisation energies, and passed it for the type of doping. The levels were measured by tunnelling in Mo and W dichalcogenides on substrates, while these sheets are free, and are themselves uncertain by 0.1 to 0.35 eV. With spin–orbit shifts added, HSE06's one-electron levels missed 21 measured depths by 0.30 eV on average (14% of the gap, against a mark of 10%), mostly by being shallower, and ordered 87% of clearly different pairs rightly. Its charge transition levels missed 12 by 0.29 eV (15%), the screened hybrid's by 0.27 (14%), and both ordered only 55% rightly. HSE06 had the measured type of doping in 24 of 26 cases, and the site, shape or spin in 10 of 14, some of them measured on thicker crystals, and two hosts' ionisation energies missed by 3% on average. Before doubtful measurements were set aside those were 25 of 29, 10 of 15 and, for three hosts, 6%. No formation energy was checked against a measurement. In r²SCAN+rVV10, and mostly in Mo and W dichalcogenides, a cell about twice as large moved formation energies and levels by 0.02 eV on average (under 1% of the mean energy or gap), though a shallow carrier's can move by 0.2. In that functional VASP repeated 49 formation energies to 0.02 eV on average (0.7% of their mean size), and 99 levels to under 0.01 eV (0.3% of the gap). In 59 cases from across this kind, a search with three times the starts found an HSE06 state that was over 0.1 eV lower (4% of a typical gap) at 10 of 195 charges, by up to 0.85 eV, though at none in a Mo or W dichalcogenide.", "definitions": "A defect counts as named while its guests stay near their sites and no other atom leaves its own by most of a bond. Other defects of the same atoms, such as swaps, weren't searched in full. Charge transition levels are thermodynamic, between the lowest shapes and spins found at each charge, and include the weakly screened energy of charging a sheet in vacuum. Of the band gaps, only the screened hybrid's and G₀W₀'s have that energy too, so a level just beyond another method's edge (a negative depth) can be inside a free sheet's gap. The screened hybrid's depths can be a few tenths of an eV too large, as its gap is mostly wider than G₀W₀'s and lacks spin–orbit coupling. A substrate or a dielectric would narrow the gap, and make donors and acceptors shallower. A carrier spreads over the cell if its mean weight on the outer half of the atoms is over 60% of that on all. A charge that is only such a carrier isn't counted, and a method that doesn't hold a charge has no value for its levels. A defect that is positive at mid-gap acts as a donor, and one that is negative as an acceptor, while a neutral one may still be a deep trap. There two charges are given where a level lies within 0.1 eV, and a neutral defect's spread carrier counts as given up. The screening length is 2π times the in-plane polarisability. One-electron levels are Kohn–Sham eigenvalues above that method's valence band, aligned by the far atoms with no charge correction. They're among the ten bands on either side of the last filled one, less those that spread over the cell. Without spin or spin–orbit coupling each holds two electrons. HSE06's solid reservoirs have r²SCAN+rVV10's cells, which are scaled to its own minimum unless they hold layers, chains or molecules. In a limit that is rich in one of the host's elements, the monolayer sets the other's, and no further compound is considered. A method in which the monolayer is unstable against its elements has no such limits. Heights count from the bent sheet, and nearest atoms are in Å from the defect's middle, with z along the normal. Moments are Hirshfeld's. A small v is a vacancy.", "notes": ["Sr_ad(0) has another spin within 0.05 eV in HSE06, so its spin is undecided.", "At the charge -1, r²SCAN+rVV10 didn't hold a further electron at the defect.", "At the charge -2, r²SCAN+rVV10 didn't hold a further electron at the defect."], "host_values": {"lattice_constants_Å": {"HSE06": [3.159], "r²SCAN+rVV10": [3.17], "rev-vdW-DF2": [3.173]}, "bonds_in_HSE06_Å": {"W–S": [2.4]}, "band_gap_eV": {"HSE06": 2.36, "screened hybrid": 2.93, "r²SCAN+rVV10": 1.97, "rev-vdW-DF2": 1.86, "r²SCAN+rVV10 with spin–orbit coupling": 1.71, "G₀W₀ from r²SCAN, on HSE06's structure": 2.7}, "valence_band_from_the_vacuum_eV": {"HSE06": -6.11, "screened hybrid": -6.43, "r²SCAN+rVV10": -5.95, "rev-vdW-DF2": -5.93, "r²SCAN+rVV10 with spin–orbit coupling": -5.72}, "static_screening_length_in_r²SCAN+rVV10_Å": 37.7, "formation_energy_eV_per_formula_unit": {"HSE06": -2.74, "r²SCAN+rVV10": -2.55, "rev-vdW-DF2": -2.49}}, "formation_energy_when_neutral_eV": {"caution": "Some of these results are doubtful; see the notes after them.", "from fcc Sr": {"HSE06": 0.9, "r²SCAN+rVV10": 0.56, "rev-vdW-DF2": 0.58}, "notes_on_the_results": {"caution": ["A carrier spreads over the cell, so this value depends on the cell's size. In r²SCAN+rVV10 it moves by +0.25 eV from Γ to the zone's boundary."]}}, "energy_released_as_the_free_neutral_atom_joins_the_sheet_eV": {"HSE06": 0.66, "r²SCAN+rVV10": 1.37, "rev-vdW-DF2": 1.0}, "charge_with_the_Fermi_level_at_mid_gap": {"HSE06": "+1", "screened hybrid": "+1", "r²SCAN+rVV10": "+1", "rev-vdW-DF2": "+1"}, "charges_stable_within_the_gap": {"HSE06": [2, 1, 0], "screened hybrid": [2, 1, 0]}, "charge_transition_levels": [{"transition": "(+2/+1)", "from_the_vacuum_eV": {"HSE06": -5.44, "screened hybrid": -5.44, "r²SCAN+rVV10": -5.48, "rev-vdW-DF2": -5.75, "r²SCAN+rVV10 with spin–orbit coupling": -5.48}, "above_the_valence_band_eV": {"HSE06": 0.67, "screened hybrid": 0.99, "r²SCAN+rVV10": 0.48, "rev-vdW-DF2": 0.18, "r²SCAN+rVV10 with spin–orbit coupling": 0.25}, "below_the_conduction_band_eV": {"HSE06": 1.69, "screened hybrid": 1.94, "r²SCAN+rVV10": 1.5, "rev-vdW-DF2": 1.69, "r²SCAN+rVV10 with spin–orbit coupling": 1.47}}, {"transition": "(+1/0)", "caution": "Some of these results are doubtful; see the notes after them.", "from_the_vacuum_eV": {"HSE06": -4.29, "screened hybrid": -4.33, "r²SCAN+rVV10": -4.44, "rev-vdW-DF2": -4.5, "r²SCAN+rVV10 with spin–orbit coupling": -4.47}, "above_the_valence_band_eV": {"HSE06": 1.83, "screened hybrid": 2.1, "r²SCAN+rVV10": 1.51, "rev-vdW-DF2": 1.43, "r²SCAN+rVV10 with spin–orbit coupling": 1.25}, "below_the_conduction_band_eV": {"HSE06": 0.54, "screened hybrid": 0.83, "r²SCAN+rVV10": 0.46, "rev-vdW-DF2": 0.43, "r²SCAN+rVV10 with spin–orbit coupling": 0.46}, "notes_on_the_results": {"caution": ["A carrier spreads over the cell, so this is a shallow, band-like level whose depth is mostly set by the cell's size, above all in the screened hybrid. In r²SCAN+rVV10 it moves by +0.25 eV from Γ to the zone's boundary."]}}], "agreement_of_the_methods": "HSE06, r²SCAN+rVV10 and rev-vdW-DF2 agree on the sign of the formation energy from the elements, and span 0.34 eV, or 38% of the largest. HSE06, screened hybrid, r²SCAN+rVV10 and rev-vdW-DF2 agree on its charge at mid-gap. From the vacuum, the 4 functionals' (+2/+1) levels span 0.31 eV, or 13% of HSE06's gap. From the vacuum, the 4 functionals' (+1/0) levels span 0.21 eV, or 9% of HSE06's gap.", "states": [{"charge": 2, "method": "HSE06", "net_spin_μB": 0, "structure": "One Sr lies 2.16 Å beyond the sheet's outer plane of atoms, in line with a site of W along the normal, with 3 S at 2.86 Å and 1 W at 3.70 Å.", "Bader_charges_e": ["Sr +1.67"], "one_electron_levels_in_the_gap_eV": {"HSE06": ["2.14: empty, 37% on W, 35% on S, 28% on Sr", "2.34 (×2): empty, 44% on S, 43% on W, 13% on Sr"], "r²SCAN+rVV10 with spin–orbit coupling": ["1.56 (×4): empty", "1.62 (×2): empty"]}, "charge_correction_eV": 4.16, "nearest_atoms": ["Sr 0.00 0.00 3.76", "S 0.00 1.87 1.60", "S 1.62 -0.93 1.60", "S -1.62 -0.93 1.60", "W 0.00 0.00 0.06"], "next_states_found": [{"higher_by_eV": {"HSE06": 0.1}, "net_spin_μB": 0, "structure": "One Sr lies 2.15 Å beyond the sheet's outer plane of atoms, in a hollow, with 3 S at 2.85 Å and 3 W at 4.13 Å."}]}, {"charge": 1, "method": "HSE06", "net_spin_μB": 1, "structure": "One Sr lies 2.35 Å beyond the sheet's outer plane of atoms, in line with a site of W along the normal, with 3 S at 2.99 Å and 1 W at 3.88 Å.", "largest_moments_μB": ["Sr 0.54", "W 0.05"], "Bader_charges_e": ["Sr +1.24"], "one_electron_levels_in_the_gap_eV": {"HSE06": ["1.92: up, filled, 51% on Sr, 28% on S, 21% on W"], "r²SCAN+rVV10 with spin–orbit coupling": ["1.46: filled"]}, "charge_correction_eV": 1.1, "nearest_atoms": ["Sr 0.00 0.00 3.94", "S 0.00 1.86 1.60", "S 1.61 -0.93 1.60", "S -1.61 -0.93 1.60", "W 0.00 0.00 0.06"]}, {"charge": 0, "method": "HSE06", "net_spin_μB": 2, "structure": "One Sr lies 2.33 Å beyond the sheet's outer plane of atoms, in line with a site of W along the normal, with 3 S at 2.99 Å and 1 W at 3.87 Å.", "largest_moments_μB": ["Sr 0.71", "W 0.14", "W 0.07", "W 0.07", "W 0.07", "W 0.07", "W 0.07"], "Bader_charges_e": ["Sr +1.05"], "electrons_spread_over_the_cell": 1, "one_electron_levels_in_the_gap_eV": {"HSE06": ["1.74: up, filled, 67% on Sr, 20% on S, 12% on W"], "r²SCAN+rVV10 with spin–orbit coupling": ["1.34: filled"]}, "nearest_atoms": ["Sr 0.00 0.00 3.91", "S 0.00 1.86 1.58", "S 1.61 -0.93 1.58", "S -1.61 -0.93 1.58", "W 0.00 0.00 0.04"], "next_states_found": [{"higher_by_eV": {"HSE06": 0.0}, "net_spin_μB": 0, "structure": "One Sr lies 2.34 Å beyond the sheet's outer plane of atoms, in line with a site of W along the normal, with 3 S at 2.99 Å and 1 W at 3.88 Å. Its moments are opposed (a broken-symmetry state), so this isn't a true gap between multiplets."}, {"higher_by_eV": {"HSE06": 0.09}, "net_spin_μB": 2, "structure": "One Sr lies 2.36 Å beyond the sheet's outer plane of atoms, in a hollow, with 3 S at 3.00 Å."}]}], "lowest_neutral_shapes_of_the_search": [{"method": "r²SCAN+rVV10, roughly, in the small cell", "above_the_lowest_eV": 0.0, "net_spin_μB": 2, "structure": "One Sr lies 2.27 Å beyond the sheet's outer plane of atoms, in line with a site of W along the normal, with 3 S at 2.90 and 2.96 (×2) Å and 1 W at 3.82 Å."}, {"method": "r²SCAN+rVV10, roughly, in the small cell", "above_the_lowest_eV": 0.08, "net_spin_μB": 2, "structure": "One Sr lies 2.28 Å beyond the sheet's outer plane of atoms, in a hollow, with 3 S at 2.94 (×2) and 2.95 Å and 3 W at 4.25 and 4.28 (×2) Å."}], "run_times": ["r²SCAN+rVV10 single point in our DFT code (48 atoms): 13 s on 4 vCPUs (AMD EPYC).", "r²SCAN+rVV10 rough relaxations of the search, up to eight in turn, in our DFT code, 18 runs (49 atoms): 56 to 2,339 s each on 4 vCPUs (AMD EPYC 9755).", "relaxations with a learned potential, and not DFT (49 atoms): 2 s on one shared H100.", "r²SCAN+rVV10 single point in our DFT code, 5 runs (108 to 109 atoms): 21 to 163 s each on 16 vCPUs (AMD EPYC, AMD EPYC 9755).", "r²SCAN+rVV10 relaxation in our DFT code, 17 runs (109 atoms): 71 to 747 s each on 16 vCPUs (AMD EPYC 9755, Intel Xeon 6975P-C, Intel Xeon Platinum 8375C).", "HSE06 single point in our DFT code (108 atoms): 15 s on one H200.", "HSE06 relaxation in our DFT code, 8 runs (109 atoms): 12 to 38 s each on one H100.", "HSE06 search for a lower electronic state in our DFT code, 5 runs (109 atoms): 35 to 105 s each on one H100.", "r²SCAN+rVV10 search for a lower electronic state in our DFT code, 6 runs (109 atoms): 253 to 1,875 s each on 16 vCPUs (AMD EPYC 9755, Intel Xeon 6975P-C).", "screened hybrid single point in our DFT code (108 atoms): 20 s on one H200.", "screened hybrid single point with a search for a lower electronic state in our DFT code, 3 runs (109 atoms): 31 to 105 s each on one H100.", "rev-vdW-DF2 single point in our DFT code (108 atoms): 19 s on 16 vCPUs (AMD EPYC).", "rev-vdW-DF2 relaxation with a search for a lower electronic state in our DFT code, 3 runs (109 atoms): 81 to 513 s each on 16 vCPUs (AMD EPYC 9755, Intel Xeon Platinum 8488C).", "r²SCAN+rVV10 spin–orbit single point in our DFT code (108 atoms): 9 s on one H200.", "r²SCAN+rVV10 spin–orbit single point with a search for a lower electronic state in our DFT code, 3 runs (109 atoms): 18 to 54 s each on one H100."]}